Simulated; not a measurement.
{"formula": "Rb2WF7", "space_group": "C2/c", "property": "band gap", "method": {"name": "HSE06, without phonons or spin–orbit coupling", "program": "dft", "known_error": "In our one test on a magnet of a 4d or 5d metal HSE06's gap was about 2 eV wider than the measured one, and in 44 magnetic insulators of 3d metals it missed by 0.7 eV on average."}, "notes": ["Spin–orbit coupling, which is left out, may change this gap.", "An atomic sphere holds only a third to three quarters of a 4d or 5d ion's spin.", "Coordinates of k are in the reciprocal axes of the conventional cell.", "The remaining notes are on the crystal's structure and ground state.", "The gap in r²SCAN+U may be too narrow, but a U on Mo or W can also open a gap in a crystal that is really a metal.", "The magnetic orders were compared without spin–orbit coupling, which is strong on W, and can change which is lowest.", "r²SCAN+U can choose the wrong magnetic order, or give one to a crystal that really has none.", "A U can give moments to a compound with one d electron that really has none, as it does the metal SrVO₃, and VO₂, whose ions really pair."], "caution": "The crystal's structure or ground state is in some doubt; see the notes after the results.", "values": {"band_gap_eV": 2.16, "gap_type": "direct", "valence_top_at": "zone-boundary point k = (1, 0, −1)", "conduction_bottom_at": "zone-boundary point k = (1, 0, −1)", "least_direct_gap_eV": 2.16, "band_gap_with_spin_orbit_eV": null, "sizes_of_the_largest_moments_within_atomic_spheres_μB": {"W": 0.46}}, "structure": {"cell": {"a": 13.977, "b": 6.606, "c": 10.189, "beta": 133.74}, "sites": [["Rb", "8f", 0.1568, 0.1717, 0.2395], ["W", "4e", 0, 0.7037, 0.25], ["F", "4e", 0, 0.401, 0.25], ["F", "8f", 0.0809, 0.0513, 0.9091], ["F", "8f", 0.1002, 0.3003, 0.6821], ["F", "8f", 0.1556, 0.3823, 0.99]], "relaxed_in": "r²SCAN+U (U = 3 eV on W)", "starting_structure": "a calculated one from the Alexandria database"}, "ground_state": {"method": "r²SCAN+U", "program": "dft", "energy_above_hull_meV_per_atom": 18, "band_gap_eV": 2.16, "band_gap_with_spin_orbit_eV": 2.16, "magnetic_order": "ferromagnetic", "kind_of_order_is_decided_in_this_method": false}, "notes_on_the_results": {"notes": ["Both edges belong to the majority spin.", "The valence bands are as high at Γ, to within 0.01 eV.", "HSE06 with spin–orbit coupling isn't set up here for magnets. The change that the coupling makes in r²SCAN+U would leave a gap of 2.17 eV, but what it does to this partly filled shell there needn't hold in HSE06.", "The remaining notes are on the crystal's structure and ground state.", "The crystal lies 18 meV per atom above another structure of this formula, one built by analogy with a form of Rb₂TaF₇, in space group Pmmn.", "The magnetic order is undecided, since the lowest states are too close to rank with confidence.", "The gap depends on the order: in r²SCAN+U and on the same k-points, another state, with opposed spins and no net moment, has a gap that is 0.05 eV wider."]}, "run_times": {"this_property": ["HSE06 single point with band energies, 2 runs (20 atoms, 24 k-points, bands at 3 k-points, spin-polarised): 34 to 52 s each on 16 vCPUs (AMD EPYC).", "PBEsol+U single point, 2 runs (20 atoms, 12 k-points, spin-polarised): 15 s each on 4 vCPUs (Intel Xeon).", "PBEsol+U search for the lowest filling of the orbitals (20 atoms, 12 k-points, spin-polarised, light settings): 2.6 min on 4 vCPUs (Intel Xeon).", "Together these used 35 vCPU-minutes."]}}